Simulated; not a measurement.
{"material": "P4₂/nmc ZrO₂(100), distorted by relaxation, on P-6m2 WC(11-20)", "what": "A dielectric film's permittivity, and the inverse capacitance of its ideal interface, calculated in r²SCAN+rVV10", "check_against_measurements": "The interface capacitance from this method failed its check against measurements, so it is only an ideal, abrupt interface's and shouldn't be taken for a real device's. On six measured capacitors it did worse than guessing, being about 60 m²/F too low for two of amorphous Al₂O₃, for which sapphire stood in, and from 7 too low to 9 too high for the others. The permittivities were far better than guessing, but also missed the bars that were set beforehand: the static one through a few crystals with soft modes, and the electronic one narrowly.", "cell": {"method": "Both lattices are from r²SCAN+rVV10 in VASP, and the electrode is strained to fit the film. This is the pair's smallest fit, whose faces needn't be those that would grow. The learned potential PET-MAD, with D3's dispersion, relaxed 32 placings and chose the endings and how the two lie. r²SCAN+rVV10 in our DFT code then relaxed the stack to 0.01 eV/Å, within any symmetry that it nearly had, and with the electrode's last 3 Å held where that potential left it. The DFT runs have no spin. It wasn't searched for unstable modes, and nothing tests whether the two would react.", "film": {"bulk_lattice_lengths_A": [3.596, 3.596, 5.201], "atoms": 117, "thickness_between_outer_atoms_A": 22.3, "plane_at_the_interface_before_relaxing": "3 Zr and 6 O"}, "electrode": {"bulk_lattice_lengths_A": [2.905, 2.905, 2.833], "atoms": 56, "thickness_between_outer_atoms_A": 8.6, "plane_at_the_interface_before_relaxing": "4 W and 4 C", "strain_in_the_plane": "+3.4% and −4.8%"}, "shortest_distance_across": "2.01 Å, from the electrode's W to the film's O"}, "warnings": ["Some of these results are doubtful; see the notes after them."], "definitions": "The permittivity is along the film's normal. For a film of thickness t, 1/C per area is t/(ε ε₀) plus this one interface's inverse capacitance, and a capacitor's other interface adds its own. t counts from where the film would begin if all its atoms had the density of its middle, and each Å by which that plane is moved into the film adds 11.29/ε m²/F. A negative value only means that the film acts thinner than t. The added oxide thickness is the same quantity in Å of SiO₂. The electrode's imperfect screening is included. A small part of that, the Fermi level's rise within its bands, was worked out from its levels outside the program. Here t counts from 1.07 Å above the electrode's highest atom. Our DFT code's own output counts t from the input's dielectric_boundary, midway between the two sides, and lacks that small part, so it prints another value.", "with_relaxed_ions": {"method": "r²SCAN+rVV10, on 5×3 k-points with 0.15 eV of Gaussian smearing. A charged sheet over the film draws in 3×10¹² electrons per cm², and the values come from a straight line through the potential's change in the film. The ions relax in its field, at 0 K, with the film free along its normal and in shear but clamped in its plane. Constant forces cancel those that the first relaxation left.", "program": "Our DFT code (PAW, 500 eV)", "known_error": "The permittivity was a median of 4% from measurements at room temperature, on 39 crystals, but four of the five measured above 30 came out 18 to 110% too high. The inverse capacitance failed its check, and in trials on about 40 stacks a thicker film, a tighter relaxation or an electrode's finer k-mesh moved it by up to 0.8 m²/F, but for one that then fell into another structure.", "warnings": ["Some of these results are doubtful; see the notes after them."], "why_null": "The film is too thin or uneven for one permittivity, which varies by 37% in its middle.", "errors_from_the_lines_bend_and_any_leak_alone": {"permittivity": 20.0, "inverse_capacitance_m2_per_F": 0.9}, "static_permittivity": null, "inverse_interface_capacitance_m2_per_F": -4.1, "added_oxide_thickness_A": -1.4, "notes_on_the_results": {"warnings": ["The gate stack's results may be inaccurate because the permittivity varies by 37.4% near the middle of the film. Use a thicker film of one material.", "So high a permittivity rests on a soft mode, and is very sensitive to the lattice and the temperature."]}}, "with_frozen_ions": {"method": "r²SCAN+rVV10, on 5×3 k-points with 0.15 eV of Gaussian smearing. A charged sheet over the film draws in 3×10¹² electrons per cm², and the values come from a straight line through the potential's change in the film. The ions are frozen.", "program": "Our DFT code (PAW, 500 eV)", "known_error": "The permittivity was 5% too high on average, against 36 measured crystals. This inverse capacitance wasn't compared with measurements. A k-mesh twice as fine moved it by up to 0.3 m²/F on ten electrodes. VASP repeated it within 0.5 on five of the six stacks that had a value in both codes.", "errors_from_the_lines_bend_and_any_leak_alone": {"permittivity": 0.04, "inverse_capacitance_m2_per_F": 0.2}, "electronic_permittivity": 5.26, "inverse_interface_capacitance_m2_per_F": 0.3, "added_oxide_thickness_A": 0.1}, "bulk_crystal": {"method": "The dielectric response of the film's bulk crystal in r²SCAN+rVV10, along the film's normal, at 0 K and in a fixed cell", "program": "our DFT code", "known_error": "Against measurements, the electronic value was 5% too high on average (41 crystals). The static one was a median of 5% off (43), but up to 60% too high where a mode is soft, and over three times too high in rutile.", "warnings": ["Some of these results are doubtful; see the notes after them."], "pressure_at_this_lattice_GPa": -0.3, "static_permittivity": 65.0, "electronic_permittivity": 5.29, "notes_on_the_results": {"warnings": ["The static dielectric tensor may be off by 0.1% because a polar mode is soft. Rerun with .accuracy('high') and without any SCF tolerance, then compare the two tensors."]}}, "structure": {"about": "As relaxed above. The first 117 atoms are the film's.", "cell_in_the_plane_A": [[0.0, 5.201], [-10.788, 0.0]], "symbols": "Zr O O Zr O O Zr O O Zr O O Zr O O Zr O O Zr O O Zr O O Zr O O Zr O O Zr O O Zr O O Zr O O Zr O O Zr O O Zr O O Zr O O Zr O O Zr O O Zr O O Zr O O Zr O O Zr O O Zr O O Zr O O Zr O O Zr O O Zr O O Zr O O Zr O O Zr O O Zr O O Zr O O Zr O O Zr O O Zr O O Zr O O Zr O O Zr O O W C W C W C W C W C W C W C W C W C W C W C W C W C W C W C W C W C W C W C W C W C W C W C W C W C W C W C W C", "positions_A": "-7.20 1.44 37.94; -5.40 0.30 38.30; -5.40 2.75 38.24; -5.40 4.10 36.73; -7.20 0.06 36.47; -7.20 2.73 36.39; -7.20 2.08 34.37; -5.40 1.08 34.46; -5.40 3.63 34.62; -5.40 -0.44 32.87; -7.20 0.62 32.71; -7.20 3.26 32.74; -7.20 2.29 30.85; -5.40 1.29 30.90; -5.40 3.88 30.96; -5.41 -0.25 29.18; -7.20 0.79 29.13; -7.20 3.40 29.13; -7.20 2.39 27.30; -5.41 1.36 27.34; -5.40 3.95 27.34; -5.41 -0.20 25.55; -7.19 0.85 25.54; -7.20 3.45 25.54; -7.19 2.43 23.70; -5.39 1.39 23.73; -5.43 4.00 23.74; -5.41 -0.15 21.92; -7.23 0.86 22.03; -7.16 3.48 21.90; -7.21 2.48 20.06; -5.47 1.48 20.32; -5.34 4.02 20.04; -5.42 -0.15 18.25; -7.18 0.84 18.46; -7.23 3.50 18.24; -7.23 2.34 16.40; -5.33 1.67 17.10; -5.63 4.22 16.12; -3.61 1.44 37.94; -1.81 0.30 38.31; -1.81 2.75 38.24; -1.81 4.10 36.73; -3.61 0.06 36.47; -3.61 2.73 36.39; -3.61 2.07 34.37; -1.81 1.08 34.46; -1.81 3.63 34.63; -1.81 -0.44 32.88; -3.61 0.62 32.71; -3.61 3.26 32.74; -3.61 2.30 30.85; -1.81 1.29 30.89; -1.81 3.88 30.96; -1.81 -0.25 29.19; -3.61 0.79 29.13; -3.61 3.40 29.13; -3.61 2.38 27.30; -1.81 1.36 27.33; -1.81 3.96 27.35; -1.82 -0.19 25.58; -3.61 0.85 25.54; -3.61 3.45 25.54; -3.62 2.44 23.72; -1.81 1.40 23.74; -1.82 3.99 23.76; -1.81 -0.14 22.01; -3.59 0.90 21.93; -3.66 3.50 21.96; -3.65 2.46 20.13; -1.79 1.43 20.17; -1.84 3.99 20.22; -1.87 5.16 18.56; -3.68 0.81 18.75; -3.42 3.58 18.11; -3.70 2.50 16.38; -1.96 1.50 16.97; -0.46 4.21 15.96; -0.01 1.44 37.94; -9.00 0.30 38.30; -9.00 2.75 38.24; -9.00 4.10 36.73; -10.80 0.06 36.47; -0.01 2.73 36.39; -10.80 2.07 34.37; -9.00 1.08 34.46; -9.00 3.63 34.62; -9.00 -0.44 32.88; -0.01 0.62 32.72; -0.01 3.26 32.74; -0.01 2.30 30.86; -9.00 1.29 30.90; -9.00 3.88 30.96; -9.00 -0.26 29.19; -0.01 0.79 29.12; -0.01 3.40 29.13; -0.01 2.38 27.31; -9.00 1.36 27.32; -9.00 3.96 27.35; -8.99 -0.19 25.56; -0.02 0.85 25.54; 0.00 3.45 25.54; 0.00 2.42 23.75; -9.01 1.39 23.77; -8.97 3.98 23.74; -8.99 -0.17 21.98; 0.00 0.89 21.94; 0.01 3.48 21.97; -10.76 2.46 20.17; -8.98 1.39 20.12; -8.99 4.00 20.15; -8.97 -0.12 18.37; -0.04 0.88 18.48; -10.79 3.54 18.36; -0.12 2.26 16.73; -9.05 1.55 17.00; -8.47 4.19 16.08; -4.41 4.98 6.00; -5.76 1.27 6.06; -4.41 2.27 7.32; -5.76 3.99 7.34; -4.41 4.87 8.81; -5.76 1.41 8.82; -4.41 2.28 10.26; -5.76 4.00 10.25; -4.42 4.87 11.71; -5.76 1.40 11.70; -4.42 2.27 13.19; -5.77 4.00 13.16; -4.40 4.90 14.55; -5.83 1.37 14.53; -7.11 4.98 6.00; -8.46 1.27 6.06; -7.11 2.27 7.32; -8.46 3.99 7.34; -7.11 4.87 8.81; -8.46 1.41 8.82; -7.11 2.28 10.26; -8.46 4.00 10.26; -7.11 4.87 11.72; -8.46 1.40 11.71; -7.11 2.27 13.17; -8.46 4.01 13.18; -7.11 4.93 14.61; -8.40 1.30 14.50; -9.81 4.98 6.00; -0.37 1.27 6.06; -9.81 2.27 7.32; -0.37 3.99 7.34; -9.81 4.87 8.81; -0.37 1.41 8.82; -9.81 2.28 10.26; -0.37 4.00 10.26; -9.81 4.87 11.73; -0.37 1.41 11.73; -9.80 2.25 13.20; -0.36 4.00 13.19; -9.81 4.90 14.61; -0.32 1.31 14.54; -1.72 4.98 6.00; -3.07 1.27 6.06; -1.72 2.27 7.32; -3.07 3.99 7.34; -1.72 4.87 8.81; -3.07 1.41 8.82; -1.72 2.28 10.27; -3.06 4.00 10.26; -1.72 4.88 11.72; -3.06 1.41 11.72; -1.72 2.26 13.22; -3.06 3.99 13.16; -1.75 4.89 14.58; -3.10 1.25 14.50"}, "notes_on_the_results": {"warnings": ["In the film's middle, bonds have changed by 0.04 Å rms and the spacing by +0.1%. So it is no longer quite the named crystal.", "At the interface, 1 O of the film's atoms lost at least half of their bonds within it."]}, "run_times": ["structure search with the learned potential PET-MAD and D3 (173 atoms): 342 s on 16 vCPUs (Intel Xeon).", "r²SCAN+rVV10 relaxation of the stack in our DFT code (173 atoms): 968 s on 32 vCPUs (AMD EPYC).", "r²SCAN+rVV10 gating of the stack with frozen ions in our DFT code (173 atoms): 593 s on 32 vCPUs (AMD EPYC).", "r²SCAN+rVV10 gating of the stack with relaxed ions in our DFT code (173 atoms): 2,903 s on 60 vCPUs (Intel Xeon).", "r²SCAN+rVV10 dielectric response of the bulk crystal in our DFT code (6 atoms): 16 s on 16 vCPUs (AMD EPYC)."]}